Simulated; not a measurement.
{"material": "amorphous SiO₂/largely crystalline HfO₂ with an oxide layer of 75% Dy and 25% Zr", "family": "dipole layers between amorphous silica and largely crystalline hafnia", "design": {"dopant": "Dy", "codopant": "Zr", "share": 25}, "added_cations_1e14_per_cm2": {"Dy": 5.44, "Zr": 1.81}, "method": "Learned potentials made this structure. NEP89 quenched the two films, and PET-MAD relaxed them, and then, with every mass set to 25 u, melted the middle of the stack at 5000 K, held it at 3200 K for 4.5 ps, cooled it to 1400 K in 9 ps and then to 100 K, and relaxed it. r²SCAN in our DFT code at 500 eV (PAW, Γ point, dipole correction) then relaxed it for up to 12 steps, towards 0.12 eV/Å. Atoms tagged 0 stayed where the potentials put them, and those tagged 2 moved as one body. The undoped stacks' and crystalline oxides' values were calculated beforehand in our DFT code, with the same PAW files. A threshold shift is the vacuum step of a blank, which is the same stack with a layer of HfO₂, less this stack's. The learned potential is poor for open 4f shells, so it melted Y in place of Dy, and only the DFT relaxation tells the two apart. There Dy is trivalent, with its 4f electrons held in the core, so their levels are left out of the gap.", "check_against_measurements": "This method missed its check: for six elements, differences between mean shifts were 0.32 V off, where 0.25 was allowed and predicting no change gives 0.44. That supports a large change's direction, and not its size. The other quantities are unchecked. Measured with Dy alone, in other stacks: about −0.25 V from a 1 nm cap, of which an unknown share reached the interface (Van Elshocht et al., Journal of Vacuum Science and Technology B 27, 209, 2009). No measured shift was compared for Zr.", "limits": "There is no silicon channel, gate metal or fixed charge, and the layer was put at the interface by hand. The potentials have no explicit long-range electrostatics. PET-MAD's energies favour large dipoles more than r²SCAN's do, so it probably exaggerates differences between layers. The slab's free faces can set its gap. The melt's height is fixed by an assumed volume for each oxide, which the added thickness mostly repeats.", "note": "This is one small glass. Its step scatters from glass to glass by 0.6 to 1.2 V, depending on the layer, so only the mean of many is a prediction. A state's shares are as our DFT code divides it among the atoms, and another division would give other shares.", "caution": "Some of these results are doubtful; see the notes after them.", "zero_of_the_shifts": "The blank only adds HfO₂ to HfO₂, which should shift nothing, yet its vacuum step lies 0.26 ± 0.05 V from that of the stack with no layer, for an unknown cause. So the zero of these shifts is unsure by about that much, and those from the blank were mostly more negative than the measured ones.", "threshold_shift_of_all_cells_V": {"mean": -0.361, "standard_error": 0.074, "cells": 127, "mean_from_the_stack_with_no_layer": -0.1}, "r2SCAN": {"vacuum_step_hafnia_less_silica_eV": -0.843, "slab_gap_eV": 4.555, "highest_filled_state_shares": {"Si": 0.0, "O": 0.95, "Hf": 0.05, "Dy": 0.0, "Zr": 0.0}, "lowest_empty_state_shares": {"Si": 0.04, "O": 0.43, "Hf": 0.15, "Dy": 0.05, "Zr": 0.33}, "threshold_shift_V": -1.023, "largest_force_left_eV_per_angstrom": 0.099, "dopants": {"Dy": {"effective_coordination_number": 5.41, "oxygen_bond_angstrom": 2.259, "share_of_its_oxygens_on_Si": 0.62, "share_of_its_oxygens_on_Hf": 0.35}, "Zr": {"effective_coordination_number": 5.08, "oxygen_bond_angstrom": 2.071, "share_of_its_oxygens_on_Si": 0.3, "share_of_its_oxygens_on_Hf": 0.4}}, "Si_O_Si_bridges": 41, "oxygens_on_one_Si": 14, "O_O_bonds": 0}, "structure_from_the_learned_potentials": {"cell_angstrom": [10.5, 10.5, 29.0], "elements": "Si O O O O Si O Si O O O O O O O O Si O O O O Si Si O Si Si Si Si O O O O O O O O O Si O O O Si Si O O O Si O Si Si Si Si O O Si O O O O O O O Si Si O O Si Si O Si O O O O O O O Hf O O O O O O Hf Hf Hf Hf Hf Hf Hf O O Hf Hf Hf Hf Hf Hf Hf Hf Hf Hf O O O O O Hf O O O Hf O O Hf O O O O O O O O O O O O O Hf O O Hf O O O O O Hf O O O O O O O Dy Dy O Dy O O O O O Dy O O Zr Dy O Dy O O Zr", "tags": "000001100110010111111111100010001000000110111110011101001001010011111110221112121112121112222121111112212212211121221112221222122211222211122112111111111111111111111", "positions_angstrom": [[9.438, 1.567, 7.382], [3.667, 6.087, 7.542], [10.252, 8.343, 5.762], [7.912, 2.169, 7.535], [0.241, 3.894, 8.663], [8.043, 4.476, 14.479], [1.591, 1.61, 13.694], [0.986, 3.529, 7.29], [6.335, 0.138, 7.297], [9.331, 4.149, 15.406], [5.848, 0.418, 11.812], [3.45, 8.221, 9.065], [4.907, 9.695, 5.405], [1.344, 1.914, 10.82], [9.073, 8.654, 8.261], [9.065, 4.078, 10.449], [0.045, 9.038, 11.86], [5.174, 2.183, 16.184], [0.817, 5.483, 10.763], [6.766, 6.45, 11.968], [3.308, 7.313, 13.873], [6.102, 7.27, 10.76], [4.022, 3.623, 12.464], [4.428, 9.753, 13.826], [10.224, 4.984, 9.735], [6.342, 1.71, 7.652], [2.511, 9.424, 8.475], [1.383, 8.343, 5.965], [1.482, 8.388, 11.803], [2.467, 2.821, 7.412], [5.47, 8.047, 7.345], [5.261, 2.635, 6.836], [8.413, 4.524, 12.9], [9.355, 0.16, 6.602], [1.267, 4.969, 6.616], [10.402, 2.577, 6.526], [9.43, 6.233, 9.002], [3.481, 10.419, 5.817], [10.253, 1.352, 8.776], [1.813, 10.307, 9.566], [5.22, 6.489, 9.628], [2.72, 5.62, 6.295], [3.66, 8.546, 14.858], [5.076, 4.796, 15.327], [6.084, 1.741, 9.324], [5.15, 8.416, 11.494], [1.256, 2.43, 12.325], [7.583, 8.795, 6.016], [6.082, 9.27, 6.481], [6.113, 1.808, 10.958], [5.617, 9.521, 12.636], [8.854, 7.664, 9.518], [2.229, 6.995, 5.531], [10.163, 2.796, 12.613], [9.071, 9.065, 6.672], [2.196, 9.582, 5.246], [7.557, 2.333, 11.57], [1.453, 8.596, 7.571], [3.56, 4.339, 5.629], [7.285, 7.878, 9.83], [3.37, 10.364, 7.457], [9.483, 7.985, 11.039], [4.518, 7.212, 8.354], [3.714, 2.834, 6.315], [2.382, 3.611, 12.331], [9.951, 9.136, 13.376], [5.484, 3.268, 15.051], [8.773, 3.374, 11.834], [4.786, 7.846, 15.81], [0.598, 0.75, 9.996], [4.89, 2.834, 11.354], [3.457, 1.497, 5.386], [0.18, 9.83, 21.727], [3.685, 2.056, 21.935], [0.072, 6.443, 13.78], [1.869, 2.014, 16.318], [5.439, 0.722, 19.82], [7.183, 0.583, 23.316], [5.349, 3.447, 20.004], [7.179, 9.829, 21.729], [3.52, 3.681, 17.987], [5.415, 6.019, 19.8], [1.923, 3.457, 20.069], [5.431, 6.99, 23.747], [7.142, 4.91, 19.568], [3.683, 0.582, 23.314], [8.912, 2.169, 18.524], [7.183, 10.093, 19.596], [1.921, 7.509, 18.344], [1.932, 8.421, 22.212], [8.932, 3.174, 22.231], [8.93, 4.548, 23.701], [1.933, 1.733, 23.751], [8.814, 7.469, 18.222], [5.432, 8.42, 22.211], [0.184, 10.085, 19.625], [1.894, 2.174, 18.421], [5.499, 2.17, 18.35], [5.43, 7.537, 18.31], [3.666, 4.873, 19.646], [3.679, 10.13, 19.611], [7.181, 5.84, 23.326], [3.681, 5.84, 23.325], [5.447, 8.686, 20.029], [8.931, 6.989, 23.747], [5.43, 9.794, 23.678], [3.71, 6.286, 18.059], [1.93, 4.548, 23.7], [5.433, 3.172, 22.232], [3.626, 8.755, 18.162], [1.795, 6.97, 16.292], [1.952, 0.718, 19.871], [0.181, 5.839, 23.324], [2.468, 9.523, 15.414], [3.68, 4.58, 21.746], [0.182, 0.583, 23.315], [7.219, 1.036, 18.081], [0.132, 1.039, 18.19], [0.302, 8.864, 17.955], [0.181, 4.581, 21.745], [5.431, 4.548, 23.7], [7.182, 4.582, 21.745], [1.869, 8.697, 20.074], [0.182, 2.058, 21.936], [8.934, 9.793, 23.68], [1.93, 6.989, 23.745], [3.687, 1.051, 18.024], [3.682, 7.304, 21.93], [0.181, 7.303, 21.928], [8.932, 8.419, 22.212], [9.346, 7.68, 16.075], [8.946, 3.444, 20.096], [1.934, 3.172, 22.231], [8.933, 1.732, 23.753], [7.181, 7.303, 21.929], [7.184, 2.058, 21.937], [0.121, 3.496, 18.056], [7.198, 3.504, 18.126], [0.118, 4.855, 19.582], [5.435, 1.732, 23.754], [1.933, 9.795, 23.68], [1.871, 5.983, 19.729], [8.964, 8.682, 19.948], [3.677, 9.828, 21.727], [6.793, 8.756, 13.431], [8.882, 5.986, 19.774], [1.866, 6.358, 12.408], [8.554, 7.356, 13.218], [9.825, 0.984, 15.58], [3.187, 5.191, 16.279], [7.124, 6.307, 17.974], [8.905, 0.724, 19.955], [7.011, 3.231, 14.585], [10.22, 10.435, 11.071], [1.429, 4.449, 15.288], [0.103, 9.468, 15.627], [0.027, 6.209, 17.952], [4.398, 2.765, 13.874], [0.323, 2.569, 15.174], [5.479, 6.532, 13.866], [7.502, 5.97, 14.702], [3.409, 1.032, 15.263], [7.133, 8.792, 18.048], [4.247, 5.187, 12.598], [0.09, 5.99, 15.734]]}, "structure_after_r2SCAN": {"cell_angstrom": [10.5, 10.5, 29.0], "elements": "Si O O O O Si O Si O O O O O O O O Si O O O O Si Si O Si Si Si Si O O O O O O O O O Si O O O Si Si O O O Si O Si Si Si Si O O Si O O O O O O O Si Si O O Si Si O Si O O O O O O O Hf O O O O O O Hf Hf Hf Hf Hf Hf Hf O O Hf Hf Hf Hf Hf Hf Hf Hf Hf Hf O O O O O Hf O O O Hf O O Hf O O O O O O O O O O O O O Hf O O Hf O O O O O Hf O O O O O O O Dy Dy O Dy O O O O O Dy O O Zr Dy O Dy O O Zr", "tags": "000001100110010111111111100010001000000110111110011101001001010011111110221112121112121112222121111112212212211121221112221222122211222211122112111111111111111111111", "positions_angstrom": [[9.438, 1.567, 7.382], [3.667, 6.087, 7.542], [10.252, 8.343, 5.762], [7.912, 2.169, 7.535], [0.241, 3.894, 8.663], [7.788, 4.532, 14.315], [1.523, 1.76, 13.498], [0.986, 3.529, 7.29], [6.335, 0.138, 7.297], [9.076, 4.233, 15.246], [5.581, 0.517, 11.74], [3.45, 8.221, 9.065], [4.907, 9.695, 5.405], [1.38, 1.991, 10.682], [9.073, 8.654, 8.261], [8.89, 4.038, 10.294], [-0.004, 9.072, 11.814], [4.793, 2.374, 16.029], [0.634, 5.391, 10.828], [6.724, 6.614, 11.99], [3.066, 7.275, 13.964], [6.061, 7.33, 10.726], [3.958, 3.791, 12.293], [4.104, 9.775, 13.646], [10.123, 4.942, 9.713], [6.342, 1.71, 7.652], [2.511, 9.424, 8.475], [1.383, 8.343, 5.965], [1.404, 8.36, 11.8], [2.467, 2.821, 7.412], [5.47, 8.047, 7.345], [5.261, 2.635, 6.836], [8.156, 4.442, 12.755], [9.355, 0.16, 6.602], [1.267, 4.969, 6.616], [10.402, 2.577, 6.526], [9.43, 6.233, 9.002], [3.481, 10.419, 5.817], [10.253, 1.352, 8.776], [1.831, 10.3, 9.576], [5.214, 6.48, 9.621], [2.72, 5.62, 6.295], [3.363, 8.672, 14.752], [4.816, 4.986, 15.19], [6.01, 1.74, 9.279], [5.056, 8.465, 11.411], [1.222, 2.583, 12.14], [7.583, 8.795, 6.016], [6.082, 9.27, 6.481], [6.004, 1.857, 10.896], [5.373, 9.621, 12.549], [8.826, 7.664, 9.508], [2.229, 6.995, 5.531], [10.108, 2.913, 12.429], [9.071, 9.065, 6.672], [2.196, 9.582, 5.246], [7.496, 2.224, 11.482], [1.453, 8.596, 7.571], [3.56, 4.339, 5.629], [7.247, 7.896, 9.778], [3.37, 10.364, 7.457], [9.41, 8.063, 11.01], [4.518, 7.212, 8.354], [3.714, 2.834, 6.315], [2.323, 3.781, 12.129], [9.872, 9.279, 13.297], [5.198, 3.45, 14.93], [8.636, 3.354, 11.696], [4.504, 8.079, 15.774], [0.627, 0.768, 9.967], [4.878, 3.004, 11.224], [3.457, 1.497, 5.386], [-0.329, 10.131, 21.437], [3.176, 2.357, 21.645], [-0.275, 6.534, 13.603], [1.476, 2.189, 16.062], [4.961, 1.01, 19.581], [6.674, 0.885, 23.026], [4.847, 3.75, 19.736], [6.67, 10.131, 21.439], [3.03, 3.97, 17.683], [4.935, 6.306, 19.502], [1.441, 3.742, 19.786], [4.922, 7.292, 23.457], [6.653, 5.21, 19.281], [3.174, 0.884, 23.024], [8.428, 2.454, 18.247], [6.703, 10.374, 19.314], [1.446, 7.766, 18.116], [1.422, 8.722, 21.921], [8.423, 3.476, 21.941], [8.421, 4.85, 23.41], [1.424, 2.035, 23.461], [8.333, 7.746, 17.94], [4.923, 8.722, 21.921], [-0.316, 10.377, 19.338], [1.41, 2.461, 18.138], [5.025, 2.44, 18.135], [4.959, 7.828, 18.007], [3.178, 5.149, 19.357], [3.192, 10.414, 19.335], [6.672, 6.142, 23.036], [3.172, 6.142, 23.035], [4.958, 8.992, 19.728], [8.422, 7.291, 23.456], [4.921, 10.096, 23.388], [3.213, 6.57, 17.812], [1.42, 4.85, 23.41], [4.924, 3.474, 21.942], [3.112, 9.035, 17.902], [1.336, 7.233, 16.07], [1.443, 1.008, 19.57], [-0.328, 6.141, 23.034], [2.181, 9.68, 15.244], [3.17, 4.882, 21.456], [-0.327, 0.885, 23.024], [6.747, 1.312, 17.82], [-0.374, 1.292, 17.847], [-0.208, 9.1, 17.7], [-0.329, 4.883, 21.455], [4.922, 4.85, 23.41], [6.673, 4.884, 21.455], [1.36, 8.993, 19.798], [-0.327, 2.36, 21.646], [8.425, 10.094, 23.389], [1.421, 7.291, 23.455], [3.225, 1.319, 17.77], [3.173, 7.605, 21.64], [-0.328, 7.605, 21.638], [8.423, 8.721, 21.922], [8.957, 7.903, 15.696], [8.457, 3.749, 19.803], [1.424, 3.474, 21.941], [8.424, 2.034, 23.463], [6.672, 7.605, 21.638], [6.674, 2.36, 21.647], [-0.322, 3.772, 17.799], [6.711, 3.785, 17.857], [-0.369, 5.13, 19.319], [4.925, 2.034, 23.464], [1.424, 10.097, 23.39], [1.376, 6.262, 19.488], [8.465, 8.975, 19.662], [3.168, 10.13, 21.436], [6.533, 8.96, 13.44], [8.388, 6.292, 19.487], [1.601, 6.319, 12.469], [8.341, 7.666, 13.314], [9.519, 1.161, 15.124], [2.862, 5.547, 15.958], [6.649, 6.585, 17.668], [8.429, 1.027, 19.679], [6.738, 3.329, 14.544], [10.249, 10.497, 11.057], [1.156, 4.705, 14.955], [-0.158, 9.684, 15.464], [-0.462, 6.467, 17.691], [4.208, 2.924, 13.702], [0.03, 2.728, 14.832], [5.312, 6.698, 13.769], [7.296, 6.03, 14.566], [3.09, 1.213, 15.114], [6.676, 9.075, 17.759], [4.199, 5.349, 12.444], [-0.294, 6.135, 15.562]]}, "notes_on_the_results": {"known_limit": "Where our DFT code holds a lanthanide's 4f shell in the core, it uses pslibrary's PAW files with an added f projector. That projector was set by agreement with VASP, so a repeat in VASP isn't wholly independent. "}, "run_times": ["melt and quench of 2 cells with the learned potential PET-MAD, 64 runs (165 atoms): 3,005 to 5,240 s each on 4 vCPUs (AMD EPYC).", "r²SCAN relaxation in our DFT code, 128 runs (165 atoms): 149 to 958 s each on 16 vCPUs (AMD EPYC, Intel Xeon).", "HSE06 single point in our DFT code, 4 runs (165 atoms): 611 to 1,019 s each on 16 vCPUs (AMD EPYC, Intel Xeon)."]}